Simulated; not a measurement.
{"formula": "SrLaGaGe", "space_group": "Amm2", "property": "optical response and colour of a metal", "method": {"name": "r²SCAN", "program": "dft", "known_error": "In our tests on 21 metals, its reflectance near 633 nm missed the measured one by 4 percentage points in the median, but by 19 to 28 in copper, TiN and AuAl₂, and in an earlier test by 38 in VN."}, "notes": ["The spectrum is that of independent particles, without local fields or spin–orbit coupling. The free electrons' damping isn't calculated, but taken as 0.1 eV. The transitions between bands are smeared by 0.1 eV, and their lifetimes, which would smooth peaks and dips, are left out.", "A reflectance is a flat surface's at normal incidence, and the colour is that of its mirror reflection in daylight. They and ε are means over polarisations. The film is free-standing and has that mean ε, and the sunlight is AM1.5G. The sphere is far smaller than the wavelength, and a value for a range is a mean over photon energy. The dip is the lowest clear local minimum from 390 to 750 nm, and its place is only rough.", "r²SCAN misplaces the f levels of La, so the transitions from or to them are unreliable.", "The lowest plasmon is taken as the first energy at which ε₁ rises through zero with an ε₂ under 2, or under 5 if that zero is sharp. The strongest peak of energy loss can lie far higher. Over 8 eV ε₁ often grazes zero, so the plasmon can be many eV wide, and another zero could have counted. Its energy hasn't been tested against measurement."], "structure": {"cell": {"a": 4.224, "b": 4.69, "c": 11.498}, "sites": [["Sr", "2a", 0, 0, 0], ["La", "2b", 0.5, 0, 0.2741], ["Ga", "2b", 0.5, 0, 0.5728], ["Ge", "2a", 0, 0, 0.7124]], "relaxed_in": "r²SCAN", "starting_structure": "a calculated one from the Alexandria database"}, "values": {"unscreened_plasma_energy_of_free_electrons_eV": 1.88, "least_unscreened_plasma_energy_over_polarisations_eV": 1.54, "polarisation_of_plasmon_and_onset": "along a", "lowest_plasmon_eV": 11.87, "interband_onset_eV": null, "reflectance_percent": {"450 nm": 48, "550 nm": 46, "633 nm": 43, "650 nm": 43}, "permittivity_at_633_nm": {"ε1": 7.7, "ε2": 15}, "dip_in_reflectance": {"wavelength_nm": 660, "reflectance_percent": 43}, "interband_ε2": {"0.5 eV": 16, "0.75 eV": 23, "1 eV": 17, "1.25 eV": 17, "1.5 eV": 17, "2 eV": 15, "3 eV": 12, "5 eV": 8.1}, "colour_CIELAB": {"L*": 73, "a*": -1, "b*": -3, "C*": 3}, "sunlight_absorbed_by_an_opaque_piece_percent": 53, "daylight_through_a_10_nm_film_percent": 27, "width_of_hyperbolic_range_eV": 0.0, "absorption_of_a_small_sphere_in_water_um2_per_um3": {"400 to 700 nm": 14, "700 to 1350 nm": 5.4}, "mean_interband_ε2_from_800_to_2500_nm": 19}, "ground_state": {"method": "r²SCAN", "program": "dft", "energy_above_hull_meV_per_atom": 73, "magnetic_order": "none"}, "notes_on_the_results": {"notes": ["The free electrons' plasma energy is 1.88 eV (2.2 along a, 1.9 along b and 1.5 along c). The plasmon is given for light polarised along a, where the crystal conducts best. That polarisation's ε₁ first rises through zero at 0.36 eV, but with an ε₂ of 20 that is too damped to count as a plasmon. The lowest zero that is sharp, or has little loss, is the plasmon at 11.87 eV.", "Up to 8 eV, the mean ε₂ of the transitions between bands has a local peak of 23 at 0.8 eV. For light polarised along a, the ε₂ of the transitions between bands is already over 1 at 0.3 eV, the lowest energy that is looked at, so no onset is given. A clear window, in which it stays under 1 just above the plasmon, is looked for only where the plasmon lies under 5 eV.", "At 633 nm, by axis, ε is 5.3 + 22i along a, 7.1 + 9.8i along b and 11 + 14i along c. Depending on the polarisation, it reflects 52% along a, 36% along b and 42% along c, a contrast of 16 points.", "The absorption of a small sphere of it in water has no strong, clear peak between 0.5 and 5 eV, but rises to 62 μm² per μm³ by 5 eV. The sphere's plasmon needs ε₁ near −3.5 and a small ε₂.", "From 2.56 eV to 3.80 eV, ε₁ is negative for one polarisation and positive for another, and that is the widest of several such stretches. But to count as hyperbolic it has to be larger in size than ε₂ in both, and no such range is 0.05 eV wide. Within that stretch it comes nearest at 2.91 eV, where ε is −2.0 + 14i along a, 1.7 + 13i along b and −0.06 + 12i along c."]}, "run_times": {"this_property": ["r²SCAN single point with independent-particle optics (4 atoms, 480 k-points, 49 empty bands): 11 min on 4 vCPUs (Intel Xeon)."]}}